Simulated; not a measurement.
{"formula": "Al2SbAs", "space_group": "P-4m2", "property": "a dopant's or impurity's charge states, levels and formation energy", "of": {"defect": "Ge on As's site"}, "series": ["Guests on As's site in Al2SbAs (P-4m2)", "Ge on As's site in different crystals"], "results": {"r²SCAN+rVV10": {"method": {"name": "r²SCAN+rVV10 supercell at one k-point, searched from several starting structures in PBEsol, corrected for its size, and set against HSE06's band edges, with the energies of the states that are stable or nearly so from a larger supercell of 96 atoms at four k-points", "program": "VASP 6.6.1 for the supercells and the alignment of the band edges, and our DFT code for the host's permittivities, gap in HSE06 and competing phases, with our own scripts for the search, the relaxations and the size correction", "known_error": "As it's run here, 23 levels of single acceptors were 0.20 eV from measured ones on average, or 48% of their mean depth, and mostly too deep. It gave no value for 1 more, which may be the harder ones. The tests of the method as it's run here weren't blind: the calculation, and our rules for which values count, were refined after results on those cases had been seen, though nothing was fitted to them. With earlier builds and no larger supercell, a blind test missed our pass mark on 15 acceptors, whose depths were 0.20 eV from measured ones on average (75% of the mean depth), and mostly too large. Formation energies were checked only for 8 interstitial 3d metals in Si, and were 0.43 eV (16%) from measured ones on average, and mostly too low.", "formation_energies": "They are VASP's, all shifted by under 0.01 eV, which is our DFT code's difference from it on single points at a charge of −1, each with its own elements. That is because VASP's PAW files here are lighter."}, "values": {"host_band_gap_in_HSE06_eV": 1.33, "stable_charges": [0, -1], "transition_levels": [{"charges": "0/-1", "above_valence_band_eV": 0.12, "below_conduction_band_eV": 1.22, "kind": "probably a shallow acceptor"}], "formation_energy_with_fermi_level_at_valence_band_top_eV": {"0": 0.87, "-1": 0.98}, "formation_energy_with_fermi_level_in_mid_gap_eV": 0.32, "growth_for_these_energies": {"favours_the_defect": "most", "chemical_potentials_from_elements_at_0_K_eV": {"Ge": 0.0, "As": -1.22}, "in_equilibrium_with": ["the phases into which the crystal would decompose, in its place", "elemental Al", "elemental Ge", "solid AlAs from the Materials Project"]}, "unpaired_electrons": {"0": 1, "-1": 0}}, "bader_charges": {"method": "Bader's partition of r²SCAN+rVV10's density in our DFT code, on VASP's structures and spins, in units of e. They are usually much smaller than formal charges.", "by_the_cell's_charge": {"0": {"guest": -2.17, "atom_that_it_replaces": -2.06, "nearest_neighbours": [{"element": "Al", "count": 4, "mean_charge": 1.91, "in_the_perfect_crystal": 1.99}]}, "−1": {"guest": -2.28, "atom_that_it_replaces": -2.06, "nearest_neighbours": [{"element": "Al", "count": 4, "mean_charge": 1.92, "in_the_perfect_crystal": 1.99}]}}}, "second_code": {"method": "Our DFT code repeated the stable states in r²SCAN+rVV10 as single points on VASP's structures and spins, with its own PAW files and its own energies of the elements. It then searched each for a lower electronic state, with the spin free and the atoms held. The structures, the band edges, any change in a larger supercell and any hydrogen-like estimate are taken from the first calculation, so those aren't checked.", "levels_above_valence_band": {"(0/−1)": {"VASP_eV": 0.12, "dft_eV": 0.11, "difference_as_percent_of_the_gap": -0.3}}, "formation_energy_from_the_elements_in_mid_gap": {"VASP_eV": 1.53, "dft_eV": 1.53, "difference_as_percent": -0.1}, "search_by_charge": {"0": "It found no state more than 0.05 eV lower.", "−1": "It found no state more than 0.05 eV lower."}}}, "HSE06": {"method": {"name": "HSE06 supercell at one k-point, with the atoms relaxed from where r²SCAN+rVV10 left them after a search in PBEsol, and corrected for its size, with r²SCAN+rVV10's changes of energy in a larger supercell of 96 atoms at four k-points", "program": "Our DFT code, after the semilocal runs in VASP 6.6.1, with our own scripts for the search, the relaxations and the size correction", "known_error": "As it's run here, 22 levels of single acceptors were 0.12 eV from measured ones on average, or 29% of their mean depth. It gave no value for 2 more, which may be the harder ones. The tests of the method as it's run here weren't blind: the calculation, and our rules for which values count, were refined after results on those cases had been seen, though nothing was fitted to them."}, "values": {"host_band_gap_eV": 1.34, "stable_charges": [0, -1], "transition_levels": [{"charges": "0/-1", "above_valence_band_eV": 0.2, "below_conduction_band_eV": 1.14, "doubt": "Its hole may be widely spread, which in so small a cell makes it too deep"}]}}, "DD-RSH-CAM": {"method": {"name": "DD-RSH-CAM supercell at one k-point, with the atoms relaxed from where r²SCAN+rVV10 left them after a search in PBEsol, and corrected for its size, with r²SCAN+rVV10's changes of energy in a larger supercell of 96 atoms at four k-points", "program": "Our DFT code, after the semilocal runs in VASP 6.6.1, with our own scripts for the search, the relaxations and the size correction", "known_error": "As it's run here, 20 levels of single acceptors were 0.53 eV from measured ones on average, or 122% of their mean depth, and mostly too deep. We count that as a miss. It gave no value for 4 more, which may be the harder ones. The tests of the method as it's run here weren't blind: the calculation, and our rules for which values count, were refined after results on those cases had been seen, though nothing was fitted to them."}, "values": {"host_band_gap_eV": 1.42, "stable_charges": [0, -1], "transition_levels": [{"charges": "0/-1", "above_valence_band_eV": 0.28, "below_conduction_band_eV": 1.14, "doubt": "Its hole may be widely spread, which in so small a cell makes it too deep"}]}}}, "agreement": "The functionals r²SCAN+rVV10, HSE06 and DD-RSH-CAM agree that this defect can turn negative (an acceptor level), and that it is stable at a charge of 0 and −1. A level counts here however deep it is, and needn't dope the crystal. The one level that can be compared is (0/−1): r²SCAN+rVV10, HSE06 and DD-RSH-CAM put it 9%, 15% and 20% of the way up their gaps, and differ by 11% of the gap. These results aren't independent: the hybrids start from r²SCAN+rVV10's structures and spins, or from each other's, and try no other charge, and r²SCAN+rVV10 takes HSE06's band edges.", "formation_energy_from_the_elements_in_mid_gap": {"about": "The guest comes from its element at 0 K, and any atom that it replaces returns to its own, so no compound limits their chemical potentials. The Fermi level is in the middle of HSE06's gap, and each method has its own lowest charge there. The elements have r²SCAN's structures and magnetic orders in each method, but for weak moments and moves worth under 0.05 eV, and any change that r²SCAN found in a larger supercell is added in each. Unless it's noted otherwise, the r²SCAN and rev-vdW-DF2 values are VASP's, shifted by our DFT code's difference from it on single points in r²SCAN. The HSE06 value comes from the same code and supercells as its levels, with no dispersion forces. The rev-vdW-DF2 value comes from single points in VASP on r²SCAN's structures and spins, at each charge within 0.5 eV of the lowest in r²SCAN. HSE06's and rev-vdW-DF2's formation energies haven't been checked against measurements.", "r²SCAN+rVV10": {"program": "VASP, shifted towards our DFT code", "charge": -1, "energy_eV": 1.53}, "HSE06": {"program": "our DFT code", "charge": -1, "energy_eV": 1.5, "by_charge_with_fermi_level_at_valence_band_top_eV": {"0": 1.97, "−1": 2.17}}, "rev-vdW-DF2": {"program": "VASP, shifted towards our DFT code", "charge": -1, "energy_eV": 1.34}, "agreement": {"on_the_sign": "they agree", "spread_eV": 0.19, "spread_as_percent_of_the_mean_size": 13}}, "explaining_quantities": {"about": "These are for the first supercell, and the charges that came out stable, except those whose energy is only an estimate. Each functional relaxes from the last one's structure, and stops once it's predicted to gain under 8 meV more (16 in r²SCAN, after its first step), so distances may be a few hundredths of an Å off its own minimum, or still the last one's. One k-point can split bonds that should be equal, by as much as 6% for a soft centre in a narrow gap, and so a splitting of that size doesn't show a real distortion. A guest's move off its site may be false too. Orbitals are Kohn–Sham ones at the supercell's one k-point, which misses the band edges, and count from that functional's own valence-band top with no correction for the cell's charge, so they aren't transition levels. The nearest atoms needn't all be bonded.", "host_band_edges_on_r²SCAN+rVV10's_structure_with_the_mean_potentials_aligned": {"r²SCAN+rVV10": {"valence_band_top_eV": 0.0, "conduction_band_bottom_eV": 1.02}, "HSE06": {"valence_band_top_eV": -0.25, "conduction_band_bottom_eV": 1.08}}, "host_static_permittivity_in_r²SCAN_principal_values": [11.1, 11.1, 11.2], "r²SCAN+rVV10": {"moments_and_shares": "within VASP's atomic spheres", "nearest_atoms_of_the_replaced_atom_Å": {"Al": [2.49, 2.49, 2.49, 2.5]}, "by_charge": {"0": {"no_atom_moved_in_this_functional": true, "nearest_atoms_Å": {"Al": [2.45, 2.46, 2.48, 2.48]}, "guest_off_its_site_Å": 0.02, "largest_move_of_a_host_atom_Å": 0.05, "the_cell's_moment_μB": 1, "moment_on_the_guest_μB": 0.06, "highest_filled_orbital": {"eV": -0.24, "percent_on_the_guest": 8}, "lowest_empty_orbital": {"eV": -0.09, "percent_on_the_guest": 11}}, "-1": {"no_atom_moved_in_this_functional": true, "nearest_atoms_Å": {"Al": [2.45, 2.45, 2.46, 2.46]}, "guest_off_its_site_Å": 0.0, "largest_move_of_a_host_atom_Å": 0.04, "the_cell's_moment_μB": 0, "highest_filled_orbital": {"eV": -0.16, "percent_on_the_guest": 11}, "lowest_empty_orbital": {"eV": 1.54, "percent_on_the_guest": 2}}}}, "HSE06": {"moments_and_shares": "Hirshfeld's and Voronoi's, in our DFT code", "nearest_atoms_of_the_replaced_atom_Å": {"Al": [2.5, 2.5, 2.5, 2.5]}, "by_charge": {"0": {"nearest_atoms_Å": {"Al": [2.46, 2.46, 2.49, 2.5]}, "guest_off_its_site_Å": 0.03, "largest_move_of_a_host_atom_Å": 0.06, "the_cell's_moment_μB": 1, "moment_on_the_guest_μB": 0.12, "highest_filled_orbital": {"eV": -0.28, "percent_on_the_guest": 6}, "lowest_empty_orbital": {"eV": 0.13, "percent_on_the_guest": 10}}, "-1": {"no_atom_moved_in_this_functional": true, "nearest_atoms_Å": {"Al": [2.46, 2.46, 2.46, 2.46]}, "guest_off_its_site_Å": 0.0, "largest_move_of_a_host_atom_Å": 0.04, "the_cell's_moment_μB": 0, "highest_filled_orbital": {"eV": -0.2, "percent_on_the_guest": 9}, "lowest_empty_orbital": {"eV": 1.89, "percent_on_the_guest": 1}}}}, "DD-RSH-CAM": {"moments_and_shares": "Hirshfeld's and Voronoi's, in our DFT code", "nearest_atoms_of_the_replaced_atom_Å": {"Al": [2.5, 2.5, 2.5, 2.5]}, "by_charge": {"0": {"nearest_atoms_Å": {"Al": [2.46, 2.47, 2.49, 2.51]}, "guest_off_its_site_Å": 0.03, "largest_move_of_a_host_atom_Å": 0.05, "the_cell's_moment_μB": 1, "moment_on_the_guest_μB": 0.11, "highest_filled_orbital": {"eV": -0.28, "percent_on_the_guest": 6}, "lowest_empty_orbital": {"eV": 0.27, "percent_on_the_guest": 10}}, "-1": {"no_atom_moved_in_this_functional": true, "nearest_atoms_Å": {"Al": [2.46, 2.46, 2.46, 2.46]}, "guest_off_its_site_Å": 0.0, "largest_move_of_a_host_atom_Å": 0.04, "the_cell's_moment_μB": 0, "highest_filled_orbital": {"eV": -0.2, "percent_on_the_guest": 8}, "lowest_empty_orbital": {"eV": 1.95, "percent_on_the_guest": 1}}}}}, "structure": {"host": {"relaxed_in": "r²SCAN+rVV10", "relaxed_by": "our DFT code", "cell": {"a": 4.179, "c": 5.918}, "sites": [["Al", "2g", 0, 0.5, 0.2691], ["Sb", "1a", 0, 0, 0], ["As", "1c", 0.5, 0.5, 0.5]], "starting_structure": "an ordered model of a disordered alloy, made by putting other elements into a structure from the Materials Project or the Crystallography Open Database and relaxing it with the learned potential PET-OMat"}, "defect_in_r²SCAN+rVV10": {"supercell_vectors_Å": [[-4.179, -8.358, -5.918], [4.179, -8.358, 5.918], [-8.358, 4.179, 5.918]], "the_16_nearest_atoms_from_the_guest_by_charge_Å": {"0": [["Al", -2.08, -0.02, -1.3], ["Al", 2.07, -0.01, -1.32], ["Al", -0.01, 2.05, 1.38], ["Al", -0.01, -2.06, 1.38], ["As", -0.01, 4.16, 0.02], ["Sb", 2.1, 2.07, -2.96], ["As", 0.0, -4.17, 0.03], ["As", 4.18, 0.0, 0.02], ["Sb", 2.1, -2.09, -2.95], ["Sb", -2.11, 2.07, -2.97], ["Sb", 2.08, 2.1, 2.98], ["Sb", -2.1, 2.09, 2.98], ["Sb", 2.08, -2.11, 2.98], ["Sb", -2.11, -2.09, -2.97], ["As", -4.2, -0.02, -0.01], ["Sb", -2.1, -2.11, 2.98]], "-1": [["Al", 0.0, -2.06, 1.33], ["Al", 0.0, 2.06, 1.33], ["Al", 2.06, 0.0, -1.35], ["Al", -2.06, 0.0, -1.34], ["As", 0.0, -4.18, 0.01], ["As", 0.0, 4.18, 0.01], ["As", 4.18, 0.01, -0.01], ["Sb", -2.08, -2.1, 2.97], ["Sb", -2.1, 2.08, -2.97], ["As", -4.19, 0.0, -0.03], ["Sb", -2.11, -2.08, -2.97], ["Sb", -2.08, 2.11, 2.97], ["Sb", 2.08, -2.1, 2.97], ["Sb", 2.08, 2.11, 2.97], ["Sb", 2.11, -2.08, -2.97], ["Sb", 2.1, 2.08, -2.97]]}}}, "notes": {"on all the methods": ["Charges from +1 to −1 were calculated, in a supercell of 48 atoms whose images lie 11.1 Å apart. There, at one mean-value k-point, away from Γ, VASP relaxed 21 defect structures with PBEsol, and then, with r²SCAN+rVV10, the best at each charge that the defect held. A relaxation stops, often at its first step in the second functional, once it is predicted to gain under 4 meV more in the first or 8 meV in the second (16 after its first step), and that gain is counted. One that runs out of steps may have up to 50 meV left. The size correction (after Kumagai and Oba) uses a static permittivity of 11.1 to 11.2 by axis. Of the structures in PBEsol, 12 began from random distortions, at charges of +1, 0 and −1. Where PBEsol left other forms near the best there, the lowest few were relaxed in r²SCAN+rVV10 too. That stage found no clearly lower state that is counted.", "Only the nearest neighbours are listed, so longer bonds may be left out.", "Every value leaves out spin–orbit coupling, which in r²SCAN+rVV10 narrows the host's gap by 0.17 eV (17%).", "The host was relaxed with its symmetry kept. On a coarser k-mesh that both codes took, VASP's gap with the supercell's PAW files differs from our DFT code's in HSE06 by +0.025 eV (+1.9%), and in DD-RSH-CAM by +0.101 eV (+7.2%). The conduction-band bottom is set by our DFT code's gap, so depths below it from VASP's cells would change by as much against VASP's own.", "DD-RSH-CAM's share of exact exchange comes from the electronic permittivity in r²SCAN, and wasn't made self-consistent. Fitted to the screening in the random-phase approximation on r²SCAN's bands, its inverse range is 1.17 Å⁻¹.", "The search can still miss a lower structure. In 91 settled defects of a random sample, twelve further random starting structures at each charge that they held lowered the least energy at some Fermi level by over 0.1 eV in 11, in r²SCAN's first supercell. The median of those falls was 0.4 eV (17% of the gap), and the largest 1.9 eV. Counting unstable charges too, 27 of 424 states fell by over 0.1 eV. This record's values include no such further random structures.", "To scale any error here, 0.1 eV is 7.5% of this crystal's gap in HSE06. The tests and other runs of ours that the methods' notes cite mostly used earlier builds of the programs."], "on r²SCAN+rVV10": ["Aligned by the mean electrostatic potential, HSE06's valence-band top lies 0.25 eV below r²SCAN+rVV10's, and its conduction-band bottom 0.06 eV above r²SCAN+rVV10's, whose gap is 1.02 eV with the supercell's settings. Unless it is said below, a deep level stays put while those edges move, so its depth changes by that edge's shift.", "With r²SCAN+rVV10, VASP also relaxed the states that are stable or nearly so in a larger supercell, of 96 atoms whose images lie 14.5 Å apart, and corrected them likewise. That changed their energies by −0.15 eV at 0 and −0.02 eV at −1. In that cell they and the perfect crystal were last relaxed with four k-points in place of one, which by itself changed their energies by up to 0.01 eV, except that a state with a trapped or a widely spread carrier kept one, and takes that change from a state without it. The results include those changes, while the structures are the first cell's. Any other charge takes the change of the nearest one that was repeated. Counting from the valence-band top, the first cell alone gave (0/−1) shallow, about 0.048 eV from the valence-band top by a hydrogen-like model.", "At a charge of 0 the hole has a wide orbital made of the band's own states, so that hole's energy is counted from the valence-band top, and moves with it from r²SCAN to HSE06.", "At a charge of −1, it has 4 Al at 2.46 Å, where As had 4 Al at 2.50 Å. At a charge of 0, with one unpaired electron and 53% of the atoms' spin on five Sb and one Ge, it has 4 Al at 2.45 to 2.48 Å, where As had 4 Al at 2.50 Å.", "These energies put the crystal 37 meV per atom above its competing phases of other formulas, so it is taken as level with them, which narrows the chemical potentials' range or fixes them.", "With the Fermi level at the valence-band top, the formation energy is 1.18 eV at a charge of +1. By these runs that charge is never stable, and in a larger cell the defect may not keep it.", "With the Fermi level less than 0.35 eV below the conduction-band bottom its energy is below zero, so it would form until it had pushed the Fermi level back.", "The level (0/−1) is probably shallow, since nearly all of its depth is the correction for the cell's size.", "The chemical potentials rest on energies at 0 K in r²SCAN+rVV10, by our DFT code, of the elements, the host and any competing phases, each relaxed within its symmetry and searched for lower magnetic states in small cells. Those phases were picked from lists of known and predicted crystals by earlier calculations and learned potentials' estimates, so one may have been missed. Unmeasured cells that seem to be only the host with a little of the guest weren't counted."], "on HSE06": ["Our DFT code then relaxed the perfect cell and three of the defect's structures in HSE06, on the same lattice but without dispersion forces. The perfect cell's atoms moved by up to 0.01 Å, which gained 0.01 eV, and the defect's structures were given the same moves beforehand. The valence-band top and the gap of 1.34 eV are HSE06's by our DFT code for the crystal's own cell, whose atoms were relaxed likewise, but on a k-mesh and with its symmetry kept. That widened the gap by 0.01 eV.", "A carrier that is widely spread in r²SCAN isn't shown to be localised in the hybrid. In so small a cell such a hole's exchange with itself and the size correction tend to make its level too deep, and it may really be shallow.", "At each structure's end our DFT code searched for a lower electronic state, with the net spin free. The atoms were held in that search, so it can miss a state that is lower only once they have moved. For the states that count it found none more than 0.03 eV lower.", "With r²SCAN+rVV10, VASP also relaxed the states that are stable or nearly so in a larger supercell, of 96 atoms whose images lie 14.5 Å apart, and corrected them likewise. That changed their energies by −0.15 eV at 0 and −0.02 eV at −1. In that cell they and the perfect crystal were last relaxed with four k-points in place of one, which by itself changed their energies by up to 0.01 eV, except that a state with a trapped or a widely spread carrier kept one, and takes that change from a state without it. HSE06 wasn't run in that cell, and its energies at those charges are given the same changes. Any other charge takes the change of the nearest one that was repeated.", "As the Fermi level rises through the gap, the defect's charge goes from 0 to −1. (0/−1) lies 0.20 eV above the valence-band top and 1.14 eV below the conduction-band bottom. No positive state was found to be stable in the gap (though the crossing (+1/0) lies only 0.25 eV inside the valence band).", "Counting from the valence-band top, the study from r²SCAN+rVV10's energies, in HSE06's gap of 1.33 eV on r²SCAN's structure, has (0/−1) at 0.12 eV.", "At a charge of −1, it has 4 Al at 2.46 Å, where As had 4 Al at 2.50 Å. At a charge of 0, with one unpaired electron and 49% of the atoms' spin on four Sb and one Ge, it has 4 Al at 2.46 to 2.50 Å, where As had 4 Al at 2.50 Å.", "The defect's own relaxation in HSE06 gained 0.01 eV at +1, 0.01 eV at 0 and 0.00 eV at −1.", "The following capture's numbers are only for information, and aren't settled, since a carrier has a wide orbital, which so small a cell confines. At a charge of 0 the defect can capture an electron from the conduction-band bottom, which frees 1.14 eV. The atoms then move, by 1.0 amu^½ Å in mass-weighted distance, and give 0.13 eV to phonons, so the emission peaks at 1.01 eV. Of that relaxation, 0.04 eV is the correction for the cell's size, mostly for the ions' polarisation beyond it. The motion and its forces are only those within the cell. By the forces that set off that motion, the phonons' mean energy is 38 meV, and so the Huang–Rhys factor is 3.4. That makes the band 0.17 eV wide at half its height in the cold, and 0.21 eV at 300 K. The two states' parabolas cross 2.0 eV up, which is the classical barrier to capture without light. Any error in HSE06's gap passes into these energies."], "on DD-RSH-CAM": ["Our DFT code then relaxed the perfect cell and three of the defect's structures in DD-RSH-CAM, on the same lattice but without dispersion forces. The perfect cell's atoms moved by up to 0.01 Å, which gained 0.00 eV, and the defect's structures were given the same moves beforehand. The valence-band top and the gap of 1.42 eV are DD-RSH-CAM's by our DFT code for the crystal's own cell, whose atoms were relaxed likewise, but on a k-mesh and with its symmetry kept. That widened the gap by 0.01 eV. DD-RSH-CAM's share of exact exchange falls from 100% at short range to 11% at long range, which is the inverse of the crystal's electronic permittivity, and is half way between at 0.4 Å.", "A carrier that is widely spread in r²SCAN isn't shown to be localised in the hybrid. In so small a cell such a hole's exchange with itself and the size correction tend to make its level too deep, and it may really be shallow.", "At each structure's end our DFT code searched for a lower electronic state, with the net spin free. The atoms were held in that search, so it can miss a state that is lower only once they have moved. For the states that count it found none more than 0.03 eV lower.", "With r²SCAN+rVV10, VASP also relaxed the states that are stable or nearly so in a larger supercell, of 96 atoms whose images lie 14.5 Å apart, and corrected them likewise. That changed their energies by −0.15 eV at 0 and −0.02 eV at −1. In that cell they and the perfect crystal were last relaxed with four k-points in place of one, which by itself changed their energies by up to 0.01 eV, except that a state with a trapped or a widely spread carrier kept one, and takes that change from a state without it. DD-RSH-CAM wasn't run in that cell, and its energies at those charges are given the same changes. Any other charge takes the change of the nearest one that was repeated.", "As the Fermi level rises through the gap, the defect's charge goes from 0 to −1. (0/−1) lies 0.28 eV above the valence-band top and 1.14 eV below the conduction-band bottom. No positive state was found to be stable in the gap (though the crossing (+1/0) lies only 0.17 eV inside the valence band).", "Counting from the valence-band top, the study from r²SCAN+rVV10's energies, in HSE06's gap of 1.3 eV, has (0/−1) at 0.12 eV. That puts (0/−1) 1.22 eV below HSE06's conduction-band bottom.", "At a charge of −1, it has 4 Al at 2.46 Å, where As had 4 Al at 2.50 Å. At a charge of 0, with one unpaired electron and 47% of the atoms' spin on four Sb and one Ge, it has 4 Al at 2.46 to 2.51 Å, where As had 4 Al at 2.50 Å.", "The defect's own relaxation in DD-RSH-CAM gained 0.01 eV at +1, 0.01 eV at 0 and 0.00 eV at −1.", "The following capture's numbers are only for information, and aren't settled, since a carrier has a wide orbital, which so small a cell confines. At a charge of 0 the defect can capture an electron from the conduction-band bottom, which frees 1.14 eV. The atoms then move, by 1.0 amu^½ Å in mass-weighted distance, and give 0.12 eV to phonons, so the emission peaks at 1.02 eV. Of that relaxation, 0.04 eV is the correction for the cell's size, mostly for the ions' polarisation beyond it. The motion and its forces are only those within the cell. They relax too little within the cell for the phonons' energy to be told from noise, but by a classical estimate the band is 0.19 eV wide at half its height at 300 K. As it came, that energy is 38 meV, for a Huang–Rhys factor of 3.1, which is only for information. The two states' parabolas cross 2.2 eV up, which is the classical barrier to capture without light. Any error in DD-RSH-CAM's gap passes into these energies."]}, "run_times": ["HSE06 single point, with a search for lower states, in our DFT code, 2 runs (48 atoms): 41 to 80 s each on 8 vCPUs (AMD EPYC).", "HSE06 relaxation, with a search for lower states, in our DFT code, 4 runs (48 atoms): 55 to 1,305 s each on 8 vCPUs (AMD EPYC, Intel Xeon).", "HSE06 band edges of the host in our DFT code (4 atoms): 5 s on 16 vCPUs (AMD EPYC).", "HSE06 relaxation of the host's own cell in our DFT code (4 atoms): 9 s on 8 vCPUs (AMD EPYC).", "HSE06 band edges of the host in our DFT code (4 atoms): 7 s on 8 vCPUs (AMD EPYC).", "DD-RSH-CAM single point, with a search for lower states, in our DFT code, 2 runs (48 atoms): 74 to 116 s each on 8 vCPUs (AMD EPYC).", "DD-RSH-CAM relaxation, with a search for lower states, in our DFT code, 4 runs (48 atoms): 111 to 876 s each on 8 vCPUs (AMD EPYC, Intel Xeon).", "DD-RSH-CAM band edges of the host in our DFT code (4 atoms): 6 s on 16 vCPUs (AMD EPYC).", "DD-RSH-CAM relaxation of the host's own cell in our DFT code (4 atoms): 16 s on 8 vCPUs (Intel Xeon).", "DD-RSH-CAM band edges of the host in our DFT code (4 atoms): 11 s on 8 vCPUs (AMD EPYC).", "HSE06 single point of a reference in our DFT code, 2 runs (2 atoms): 16 to 28 s each on 8 vCPUs (AMD EPYC).", "r²SCAN+rVV10 single point, with a search for lower states, in our DFT code, 3 runs (48 atoms): 30 to 155 s each on 8 vCPUs (AMD EPYC).", "r²SCAN+rVV10 single point of a reference in our DFT code, 2 runs (2 atoms): 8 s each on 8 vCPUs (Intel Xeon)."]}